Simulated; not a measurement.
{"material": "amorphous Nb₀.₈Ga₀.₂O₂.₃ on Si", "family": "amorphous insulators on silicon, germanium and other cubic channels", "design": {"channel": "Si", "host": "Nb", "guest": "Ga", "share": 0.2, "nitrogen": 0}, "what": "one periodic stack of amorphous Nb₀.₈Ga₀.₂O₂.₃ and Si(001), with two interfaces", "formula": "Ga7Nb27O94Si88", "method": "A stack is periodic, with two abrupt interfaces on Si(001), and has no native oxide, interlayer, hydrogen or fixed charge. The insulator has just enough extra anions to take the electrons of the faces' cut bonds. The insulator was melted and quenched between the faces by the learned potential PET-MAD, with every mass set to 25 u, under restraints that keep the channel whole, its back bonds free of anions, the anions apart and the film unpolarised. Then r²SCAN relaxed it for up to about eight steps at one k-point, with the channel's inner planes held, and lined up the two sides by the potentials at their atoms. The insulator's edges are medians over 6 cells of the glass alone, which PET-MAD quenched and r²SCAN relaxed. They are from PBE0 with 1/ε∞ of exact exchange, in one snapshot of PET-MAD's zero-point and 300 K vibrations. The channel's edges are HSE06's at r²SCAN's lattice, with the valence edge raised as spin–orbit coupling raises r²SCAN's. The code is our DFT code, but for the channel's lattice and spin–orbit shift and the glass's ε∞, which are VASP's.", "check_against_measurements": {"summary": "This method failed its check, against internal photoemission from one group on 12 channels and photoemission from seven groups on silicon. Between channels, a change in the insulator's conduction edge over the channel's valence edge was 0.68 eV off (root mean square), where 0.5 was allowed and predicting no change gives 0.70. A change of insulator was 0.69 eV off for electrons, against 0.64, and 0.87 for holes, against 0.92. Without silica, both were about twice as far off as predicting no change. Against internal photoemission, the conduction edges of insulators other than silica lay 0.5 eV too low on silicon, on average, and 0.5 eV too high on germanium. Barriers for holes were 0.7 eV too high on average, and Al₂O₃'s and HfO₂'s on silicon 0.9 to 2.3 eV too high. Nine of the alloy channels weren't compared, SiGe among them. The channel's gap, which the barrier for electrons subtracts, is unchecked, as are the density, the permittivity and the bonds.", "properties": {}}, "caveats": ["The potential feels no long-range field, and it sets where the ions near the interface end up, and so the interface's dipole. Melting eight pairs again in r²SCAN moved their mean barriers by up to 0.7 eV, and the standard errors leave that out.", "A stack has a gap if r²SCAN gives it over 0.3 eV at its one k-point. The others are averaged in, and the mean is unsound if they are the majority.", "By our own rule, a cell is partly crystallised if its cations' strongest Bragg peak is over half a perfect crystal's. Glassy ones have 0.15 to 0.4 of it, and some lie between.", "The hybrid's gaps of these glasses can miss those of real films by about 2 eV either way. Silica's is 9.9 eV against a measured 8.9 (Afanas'ev and Stesmans, 2000)."], "this_stack": {"electron_barrier_ev": 0.771, "hole_barrier_ev": 3.708, "r2scan_gap_at_one_k_point_ev": 0.799}, "mean_of_all_stacks": {"electron_barrier_ev": 0.41, "hole_barrier_ev": 4.07, "percent_with_a_gap": 50.0}, "partly_crystallised": false, "strongest_bragg_peak_of_the_cations": 0.337, "mean_atom_of_the_channel_faces": {"bonds_to_insulator_anions": 2.0, "bonds_to_insulator_cations": 0.0, "bonds_along_the_face": 0.0, "share_with_under_four_bonds": 0.0}, "largest_force_left_ev_angstrom": 0.084, "quench_ps": 14.4, "structure_from_learned_potential": {"lattice_angstrom": [[10.88, 0.0, 0.0], [0.0, 10.88, 0.0], [0.0, 0.0, 35.616]], "sites_fractional": [["Si", 0.9758, 0.9813, 0.3811], ["Si", 0.2733, 0.2797, 0.379], ["Si", 0.0182, 0.5242, 0.3889], ["Si", 0.2207, 0.7388, 0.3862], ["Si", 0.5162, 0.0239, 0.385], ["Si", 0.7253, 0.231, 0.3871], ["Si", 0.4799, 0.4798, 0.3805], ["Si", 0.7702, 0.7791, 0.3816], ["Si", 0.1209, 0.3857, 0.3456], ["Si", 0.3762, 0.1268, 0.3444], ["Si", 0.1217, 0.8753, 0.3444], ["Si", 0.3704, 0.6323, 0.347], ["Si", 0.6266, 0.3722, 0.3448], ["Si", 0.8697, 0.1305, 0.346], ["Si", 0.6222, 0.8818, 0.3451], ["Si", 0.8766, 0.6257, 0.347], ["Si", 0.0001, 0.2525, 0.3075], ["Si", 0.2499, 0.0003, 0.3067], ["Si", 0.9983, 0.7486, 0.306], ["Si", 0.2505, 0.5043, 0.3064], ["Si", 0.5015, 0.2503, 0.3054], ["Si", 0.7504, 0.0029, 0.306], ["Si", 0.4991, 0.7515, 0.3073], ["Si", 0.7515, 0.5011, 0.3074], ["Si", 0.125, 0.125, 0.2673], ["Si", 0.375, 0.375, 0.2673], ["Si", 0.125, 0.625, 0.2673], ["Si", 0.375, 0.875, 0.2673], ["Si", 0.625, 0.125, 0.2673], ["Si", 0.875, 0.375, 0.2673], ["Si", 0.625, 0.625, 0.2673], ["Si", 0.875, 0.875, 0.2673], ["Si", 0.0, 0.0, 0.2291], ["Si", 0.25, 0.25, 0.2291], ["Si", 0.0, 0.5, 0.2291], ["Si", 0.25, 0.75, 0.2291], ["Si", 0.5, 0.0, 0.2291], ["Si", 0.75, 0.25, 0.2291], ["Si", 0.5, 0.5, 0.2291], ["Si", 0.75, 0.75, 0.2291], ["Si", 0.125, 0.375, 0.1909], ["Si", 0.375, 0.125, 0.1909], ["Si", 0.125, 0.875, 0.1909], ["Si", 0.375, 0.625, 0.1909], ["Si", 0.625, 0.375, 0.1909], ["Si", 0.875, 0.125, 0.1909], ["Si", 0.625, 0.875, 0.1909], ["Si", 0.875, 0.625, 0.1909], ["Si", 0.0, 0.25, 0.1527], ["Si", 0.25, 0.0, 0.1527], ["Si", 0.0, 0.75, 0.1527], ["Si", 0.25, 0.5, 0.1527], ["Si", 0.5, 0.25, 0.1527], ["Si", 0.75, 0.0, 0.1527], ["Si", 0.5, 0.75, 0.1527], ["Si", 0.75, 0.5, 0.1527], ["Si", 0.125, 0.125, 0.1145], ["Si", 0.375, 0.375, 0.1145], ["Si", 0.125, 0.625, 0.1145], ["Si", 0.375, 0.875, 0.1145], ["Si", 0.625, 0.125, 0.1145], ["Si", 0.875, 0.375, 0.1145], ["Si", 0.625, 0.625, 0.1145], ["Si", 0.875, 0.875, 0.1145], ["Si", 0.0024, 0.0002, 0.0773], ["Si", 0.2528, 0.2492, 0.0762], ["Si", 0.9996, 0.5015, 0.0762], ["Si", 0.2499, 0.752, 0.0741], ["Si", 0.4972, 0.0024, 0.075], ["Si", 0.7463, 0.2528, 0.0759], ["Si", 0.4937, 0.5053, 0.0756], ["Si", 0.748, 0.7512, 0.0773], ["Si", 0.1331, 0.3827, 0.0395], ["Si", 0.3721, 0.1247, 0.035], ["Si", 0.1264, 0.8822, 0.0365], ["Si", 0.3741, 0.631, 0.0337], ["Si", 0.6156, 0.376, 0.0383], ["Si", 0.8776, 0.1266, 0.0407], ["Si", 0.626, 0.877, 0.0387], ["Si", 0.8712, 0.6257, 0.0391], ["Si", 0.0258, 0.2345, 0.0062], ["Si", 0.2257, 0.0266, 0.9942], ["Si", 0.9725, 0.777, 0.0036], ["Si", 0.2638, 0.4874, 0.9959], ["Si", 0.472, 0.2749, 0.9981], ["Si", 0.7723, 0.9853, 0.0029], ["Si", 0.5283, 0.7366, 0.9978], ["Si", 0.7234, 0.5199, 0.0025], ["O", 0.9717, 0.0983, 0.7145], ["O", 0.5777, 0.8018, 0.6479], ["Nb", 0.7856, 0.2837, 0.5572], ["O", 0.7122, 0.5214, 0.8711], ["O", 0.933, 0.5366, 0.9155], ["O", 0.7777, 0.28, 0.4256], ["O", 0.3998, 0.2147, 0.7006], ["O", 0.223, 0.0404, 0.7504], ["O", 0.3836, 0.1332, 0.5468], ["Nb", 0.2046, 0.6431, 0.7614], ["O", 0.2673, 0.9903, 0.9516], ["O", 0.9861, 0.8747, 0.6965], ["O", 0.3041, 0.9696, 0.5998], ["Ga", 0.4501, 0.0824, 0.8565], ["O", 0.1791, 0.8149, 0.759], ["O", 0.8328, 0.3482, 0.5114], ["Nb", 0.884, 0.3744, 0.9304], ["O", 0.5294, 0.9165, 0.4969], ["Nb", 0.0533, 0.3789, 0.6229], ["O", 0.4401, 0.5485, 0.9341], ["O", 0.4257, 0.0523, 0.8072], ["Nb", 0.5976, 0.8149, 0.5322], ["O", 0.724, 0.9391, 0.704], ["O", 0.8112, 0.7513, 0.8356], ["O", 0.5542, 0.1821, 0.8802], ["O", 0.8885, 0.6756, 0.7609], ["O", 0.158, 0.334, 0.8397], ["O", 0.4604, 0.2492, 0.6198], ["O", 0.6201, 0.1259, 0.3961], ["Nb", 0.1633, 0.0708, 0.6259], ["O", 0.1488, 0.5319, 0.6263], ["O", 0.2218, 0.9326, 0.8359], ["O", 0.7079, 0.7363, 0.4219], ["O", 0.5426, 0.7135, 0.717], ["Nb", 0.3326, 0.4754, 0.9062], ["O", 0.486, 0.7899, 0.5722], ["O", 0.0004, 0.2614, 0.4657], ["Nb", 0.8303, 0.6455, 0.8775], ["O", 0.3659, 0.6019, 0.7567], ["O", 0.9842, 0.743, 0.8903], ["Ga", 0.7486, 0.9905, 0.5876], ["O", 0.1194, 0.1318, 0.9889], ["O", 0.1876, 0.6287, 0.7029], ["O", 0.3343, 0.7477, 0.6396], ["Nb", 0.453, 0.8779, 0.6193], ["O", 0.6305, 0.6302, 0.9904], ["O", 0.0375, 0.7159, 0.9674], ["O", 0.4561, 0.9696, 0.4239], ["O", 0.9964, 0.2974, 0.8959], ["O", 0.4217, 0.9404, 0.8879], ["O", 0.9434, 0.9323, 0.7747], ["Nb", 0.6351, 0.6208, 0.4538], ["Nb", 0.0527, 0.9689, 0.7341], ["Nb", 0.2415, 0.9605, 0.8977], ["Nb", 0.2654, 0.6041, 0.6588], ["O", 0.9535, 0.5416, 0.8408], ["Nb", 0.5701, 0.823, 0.9075], ["O", 0.6354, 0.6699, 0.507], ["O", 0.4596, 0.7125, 0.46], ["O", 0.179, 0.5492, 0.8841], ["Ga", 0.5151, 0.1653, 0.5778], ["O", 0.254, 0.3162, 0.9177], ["O", 0.1681, 0.2462, 0.6299], ["Ga", 0.5587, 0.5583, 0.8525], ["O", 0.8313, 0.1239, 0.5703], ["O", 0.3766, 0.3783, 0.3928], ["O", 0.7427, 0.8766, 0.5494], ["Ga", 0.8634, 0.3758, 0.4592], ["O", 0.4246, 0.4622, 0.8621], ["O", 0.7922, 0.1508, 0.6608], ["O", 0.7697, 0.4506, 0.9652], ["O", 0.1256, 0.0667, 0.5683], ["Ga", 0.3455, 0.0534, 0.707], ["Nb", 0.8285, 0.799, 0.7844], ["Nb", 0.096, 0.6649, 0.9196], ["O", 0.5217, 0.7151, 0.8706], ["O", 0.3648, 0.376, 0.9881], ["Nb", 0.3048, 0.9409, 0.792], ["O", 0.2963, 0.1288, 0.8722], ["O", 0.0086, 0.0311, 0.6356], ["O", 0.6576, 0.817, 0.773], ["O", 0.1012, 0.0639, 0.8969], ["O", 0.4095, 0.7992, 0.7986], ["Nb", 0.3877, 0.859, 0.461], ["O", 0.8025, 0.9175, 0.6302], ["O", 0.2051, 0.5352, 0.9562], ["O", 0.2907, 0.8847, 0.5065], ["O", 0.5256, 0.2197, 0.9585], ["O", 0.3811, 0.477, 0.6656], ["O", 0.7148, 0.0598, 0.9682], ["O", 0.6295, 0.3502, 0.6768], ["O", 0.9671, 0.4676, 0.4267], ["O", 0.9706, 0.3087, 0.9703], ["O", 0.7628, 0.2561, 0.9155], ["Nb", 0.1059, 0.5033, 0.8266], ["O", 0.1223, 0.6313, 0.3978], ["Nb", 0.4676, 0.3209, 0.6662], ["O", 0.2122, 0.7914, 0.9096], ["O", 0.7523, 0.5117, 0.461], ["Nb", 0.259, 0.0261, 0.5396], ["O", 0.5398, 0.5268, 0.4198], ["O", 0.727, 0.7386, 0.9105], ["O", 0.7449, 0.3637, 0.6029], ["O", 0.2163, 0.0271, 0.6742], ["O", 0.2619, 0.8118, 0.4245], ["Ga", 0.7735, 0.3144, 0.6508], ["Nb", 0.8621, 0.0002, 0.6717], ["O", 0.4584, 0.9837, 0.6645], ["Nb", 0.5665, 0.8744, 0.6981], ["O", 0.5792, 0.5813, 0.8013], ["Nb", 0.6396, 0.1431, 0.9244], ["O", 0.105, 0.4975, 0.7728], ["O", 0.0347, 0.0319, 0.421], ["O", 0.9311, 0.3779, 0.6582], ["O", 0.871, 0.8791, 0.9896], ["O", 0.5042, 0.8024, 0.9568], ["O", 0.6211, 0.2444, 0.5478], ["O", 0.574, 0.0129, 0.5937], ["O", 0.6511, 0.9764, 0.9028], ["O", 0.4462, 0.9431, 0.7331], ["Nb", 0.1088, 0.1525, 0.4514], ["O", 0.1983, 0.6471, 0.8163], ["Nb", 0.5175, 0.702, 0.7713], ["Nb", 0.155, 0.2347, 0.8835], ["O", 0.9803, 0.3538, 0.5797], ["O", 0.2225, 0.2239, 0.4191], ["O", 0.1912, 0.0998, 0.494], ["O", 0.8744, 0.8792, 0.3945]]}, "structure_after_r2scan": {"lattice_angstrom": [[10.88, 0.0, 0.0], [0.0, 10.88, 0.0], [0.0, 0.0, 35.616]], "sites_fractional": [["Si", 0.9739, 0.973, 0.3785], ["Si", 0.2726, 0.2733, 0.3764], ["Si", 0.0218, 0.5149, 0.386], ["Si", 0.2199, 0.7303, 0.3836], ["Si", 0.5192, 0.0186, 0.3824], ["Si", 0.7264, 0.2243, 0.3846], ["Si", 0.48, 0.4696, 0.3787], ["Si", 0.7705, 0.772, 0.3788], ["Si", 0.1222, 0.38, 0.3435], ["Si", 0.3762, 0.1207, 0.3433], ["Si", 0.1221, 0.8698, 0.3431], ["Si", 0.3734, 0.6274, 0.3469], ["Si", 0.6271, 0.3666, 0.3435], ["Si", 0.8706, 0.1255, 0.3448], ["Si", 0.6233, 0.8768, 0.3435], ["Si", 0.8769, 0.6184, 0.3461], ["Si", 0.9987, 0.2497, 0.3063], ["Si", 0.2483, 0.9975, 0.3058], ["Si", 0.9962, 0.745, 0.3053], ["Si", 0.2512, 0.5027, 0.3057], ["Si", 0.4998, 0.2472, 0.3047], ["Si", 0.7496, 0.0007, 0.3051], ["Si", 0.4978, 0.7489, 0.3065], ["Si", 0.7498, 0.4982, 0.3064], ["Si", 0.125, 0.125, 0.2673], ["Si", 0.375, 0.375, 0.2673], ["Si", 0.125, 0.625, 0.2673], ["Si", 0.375, 0.875, 0.2673], ["Si", 0.625, 0.125, 0.2673], ["Si", 0.875, 0.375, 0.2673], ["Si", 0.625, 0.625, 0.2673], ["Si", 0.875, 0.875, 0.2673], ["Si", 0.0, 0.0, 0.2291], ["Si", 0.25, 0.25, 0.2291], ["Si", 0.0, 0.5, 0.2291], ["Si", 0.25, 0.75, 0.2291], ["Si", 0.5, 0.0, 0.2291], ["Si", 0.75, 0.25, 0.2291], ["Si", 0.5, 0.5, 0.2291], ["Si", 0.75, 0.75, 0.2291], ["Si", 0.125, 0.375, 0.1909], ["Si", 0.375, 0.125, 0.1909], ["Si", 0.125, 0.875, 0.1909], ["Si", 0.375, 0.625, 0.1909], ["Si", 0.625, 0.375, 0.1909], ["Si", 0.875, 0.125, 0.1909], ["Si", 0.625, 0.875, 0.1909], ["Si", 0.875, 0.625, 0.1909], ["Si", 0.0, 0.25, 0.1527], ["Si", 0.25, 0.0, 0.1527], ["Si", 0.0, 0.75, 0.1527], ["Si", 0.25, 0.5, 0.1527], ["Si", 0.5, 0.25, 0.1527], ["Si", 0.75, 0.0, 0.1527], ["Si", 0.5, 0.75, 0.1527], ["Si", 0.75, 0.5, 0.1527], ["Si", 0.125, 0.125, 0.1145], ["Si", 0.375, 0.375, 0.1145], ["Si", 0.125, 0.625, 0.1145], ["Si", 0.375, 0.875, 0.1145], ["Si", 0.625, 0.125, 0.1145], ["Si", 0.875, 0.375, 0.1145], ["Si", 0.625, 0.625, 0.1145], ["Si", 0.875, 0.875, 0.1145], ["Si", 0.0018, 0.9994, 0.0775], ["Si", 0.2519, 0.2511, 0.0769], ["Si", 0.0003, 0.501, 0.0762], ["Si", 0.2516, 0.7496, 0.0743], ["Si", 0.5004, 0.0002, 0.0755], ["Si", 0.7477, 0.2511, 0.0759], ["Si", 0.4958, 0.5036, 0.0751], ["Si", 0.7489, 0.7499, 0.077], ["Si", 0.1318, 0.3812, 0.0389], ["Si", 0.3766, 0.1281, 0.0376], ["Si", 0.1254, 0.8784, 0.0375], ["Si", 0.375, 0.6294, 0.0327], ["Si", 0.6196, 0.3742, 0.0375], ["Si", 0.877, 0.1241, 0.0401], ["Si", 0.6278, 0.8761, 0.0379], ["Si", 0.8726, 0.624, 0.0387], ["Si", 0.0263, 0.2306, 0.0064], ["Si", 0.2288, 0.0289, 0.0009], ["Si", 0.9733, 0.7747, 0.0032], ["Si", 0.2662, 0.4816, 0.996], ["Si", 0.4745, 0.2731, 0.9985], ["Si", 0.7749, 0.982, 0.0018], ["Si", 0.533, 0.7326, 0.9976], ["Si", 0.7278, 0.5171, 0.0016], ["O", 0.9865, 0.0644, 0.707], ["O", 0.5908, 0.769, 0.6434], ["Nb", 0.7924, 0.2557, 0.5518], ["O", 0.7254, 0.5142, 0.8697], ["O", 0.9443, 0.5262, 0.9137], ["O", 0.7813, 0.27, 0.4234], ["O", 0.4125, 0.1804, 0.6931], ["O", 0.2403, 0.013, 0.7416], ["O", 0.3876, 0.1032, 0.5429], ["Nb", 0.2158, 0.6131, 0.7571], ["O", 0.2897, 0.9853, 0.9603], ["O", 0.0, 0.8415, 0.6889], ["O", 0.3215, 0.9377, 0.597], ["Ga", 0.4448, 0.0595, 0.856], ["O", 0.1935, 0.7809, 0.7485], ["O", 0.8331, 0.3336, 0.5078], ["Nb", 0.8844, 0.3658, 0.9292], ["O", 0.5359, 0.8939, 0.4942], ["Nb", 0.0681, 0.3402, 0.6163], ["O", 0.4388, 0.5559, 0.9325], ["O", 0.442, 0.0315, 0.8063], ["Nb", 0.6054, 0.7918, 0.5286], ["O", 0.7411, 0.9023, 0.6979], ["O", 0.8263, 0.736, 0.8312], ["O", 0.541, 0.1655, 0.8814], ["O", 0.9154, 0.6457, 0.759], ["O", 0.1701, 0.3213, 0.8416], ["O", 0.4817, 0.2108, 0.614], ["O", 0.62, 0.1215, 0.3946], ["Nb", 0.1761, 0.0328, 0.6206], ["O", 0.1622, 0.4928, 0.6206], ["O", 0.2184, 0.9165, 0.8191], ["O", 0.7074, 0.7246, 0.4184], ["O", 0.5439, 0.681, 0.712], ["Nb", 0.3388, 0.4689, 0.9059], ["O", 0.495, 0.7518, 0.5682], ["O", 0.0045, 0.2471, 0.4652], ["Nb", 0.8447, 0.6381, 0.8748], ["O", 0.378, 0.5711, 0.7536], ["O", 0.9968, 0.7326, 0.8884], ["Ga", 0.7642, 0.9582, 0.5807], ["O", 0.1247, 0.1311, 0.9893], ["O", 0.2045, 0.5815, 0.6978], ["O", 0.3451, 0.7094, 0.6344], ["Nb", 0.4611, 0.8373, 0.6142], ["O", 0.6335, 0.6255, 0.9889], ["O", 0.0363, 0.7082, 0.967], ["O", 0.4607, 0.9605, 0.4212], ["O", 0.0014, 0.2829, 0.8967], ["O", 0.4208, 0.9241, 0.8898], ["O", 0.9593, 0.9015, 0.7667], ["Nb", 0.6425, 0.6033, 0.4496], ["Nb", 0.0712, 0.9367, 0.7261], ["Nb", 0.2529, 0.9532, 0.9096], ["Nb", 0.2787, 0.5638, 0.6532], ["O", 0.9687, 0.5298, 0.8393], ["Nb", 0.583, 0.8121, 0.9068], ["O", 0.6309, 0.6468, 0.5029], ["O", 0.4669, 0.7002, 0.4515], ["O", 0.1929, 0.5471, 0.8829], ["Ga", 0.5262, 0.1256, 0.5709], ["O", 0.2646, 0.3024, 0.9168], ["O", 0.1843, 0.2081, 0.6226], ["Ga", 0.5694, 0.5484, 0.8521], ["O", 0.8417, 0.0949, 0.5642], ["O", 0.3733, 0.3725, 0.3912], ["O", 0.7585, 0.8446, 0.5425], ["Ga", 0.8717, 0.3639, 0.4558], ["O", 0.4362, 0.4519, 0.8631], ["O", 0.8042, 0.1136, 0.6534], ["O", 0.7753, 0.4509, 0.9633], ["O", 0.1324, 0.0124, 0.5644], ["Ga", 0.3604, 0.0185, 0.6991], ["Nb", 0.8465, 0.7716, 0.7788], ["Nb", 0.0994, 0.6517, 0.9207], ["O", 0.5368, 0.7078, 0.8683], ["O", 0.3692, 0.3739, 0.9861], ["Nb", 0.3265, 0.9252, 0.784], ["O", 0.2865, 0.0984, 0.8703], ["O", 0.0197, 0.9993, 0.6296], ["O", 0.6775, 0.7769, 0.7638], ["O", 0.112, 0.0526, 0.9069], ["O", 0.428, 0.7761, 0.793], ["Nb", 0.3937, 0.8436, 0.456], ["O", 0.8154, 0.882, 0.6232], ["O", 0.2058, 0.5247, 0.9556], ["O", 0.2997, 0.8546, 0.5037], ["O", 0.5286, 0.2154, 0.959], ["O", 0.3971, 0.4394, 0.6578], ["O", 0.7184, 0.0532, 0.9659], ["O", 0.6463, 0.3137, 0.6717], ["O", 0.9793, 0.4492, 0.4235], ["O", 0.9658, 0.2997, 0.9699], ["O", 0.7582, 0.2534, 0.9133], ["Nb", 0.1203, 0.487, 0.8253], ["O", 0.1222, 0.6242, 0.3961], ["Nb", 0.4854, 0.2847, 0.6597], ["O", 0.2134, 0.7866, 0.9148], ["O", 0.769, 0.5049, 0.4572], ["Nb", 0.2634, 0.9971, 0.5327], ["O", 0.548, 0.5019, 0.4185], ["O", 0.7417, 0.7317, 0.908], ["O", 0.756, 0.3346, 0.5978], ["O", 0.2237, 0.9841, 0.6693], ["O", 0.2616, 0.8033, 0.422], ["Ga", 0.7881, 0.278, 0.6449], ["Nb", 0.8744, 0.9629, 0.665], ["O", 0.4708, 0.9457, 0.66], ["Nb", 0.5813, 0.8387, 0.6938], ["O", 0.5884, 0.5576, 0.8004], ["Nb", 0.6374, 0.1374, 0.9239], ["O", 0.1167, 0.4693, 0.7722], ["O", 0.0326, 0.0226, 0.4187], ["O", 0.9475, 0.3366, 0.6518], ["O", 0.8739, 0.8767, 0.9879], ["O", 0.5156, 0.7985, 0.956], ["O", 0.6294, 0.2129, 0.5419], ["O", 0.5869, 0.9725, 0.5852], ["O", 0.6527, 0.9679, 0.9006], ["O", 0.4662, 0.919, 0.7281], ["Nb", 0.1108, 0.1397, 0.4484], ["O", 0.2136, 0.6283, 0.8115], ["Nb", 0.5286, 0.6716, 0.7676], ["Nb", 0.1606, 0.2202, 0.8853], ["O", 0.9933, 0.3175, 0.5733], ["O", 0.2195, 0.2151, 0.4161], ["O", 0.1989, 0.077, 0.4895], ["O", 0.8726, 0.8723, 0.3927]]}, "definitions": "The barrier for holes is the channel's valence edge less the insulator's, and that for electrons is the insulator's conduction edge less the channel's. By our own rule, the glass's valence edge passes over one filled level for every 20 anions, which in oxides usually puts it 0.2 to 0.7 eV under the highest, and with nitrogen can put it further. Its conduction edge passes over up to as many empty levels that are spread over fewer than ten atoms.", "run_times": ["r²SCAN and HSE06 on the channel's crystal in our DFT code (8 atoms): 26 s on 16 vCPUs (Intel Xeon).", "melt, quench and vibrations of the glass with PET-MAD, 6 runs (99 atoms): 1,712 to 1,786 s each on 4 vCPUs (AMD EPYC).", "r²SCAN relaxation of the glass in our DFT code, 6 runs (99 atoms): 192 to 906 s each on 16 vCPUs (AMD EPYC, Intel Xeon).", "levels of the glass in our DFT code, once with HSE06 and twice with dielectric-dependent PBE0, 6 runs (99 atoms): 352 to 685 s each on 16 vCPUs (AMD EPYC, Intel Xeon).", "melt and quench of the insulator on the channel with PET-MAD, 10 runs (216 atoms): 612 to 1,655 s each on 16 vCPUs (AMD EPYC, Intel Xeon).", "r²SCAN relaxation of the stack in our DFT code, 10 runs (216 atoms): 164 to 648 s each on 16 vCPUs (AMD EPYC, Intel Xeon)."]}